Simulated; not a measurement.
{"material": "amorphous SiO₂/largely crystalline HfO₂ with an oxide layer of 75% Ta and 25% Sr", "family": "dipole layers between amorphous silica and largely crystalline hafnia", "design": {"dopant": "Ta", "codopant": "Sr", "share": 25}, "added_cations_1e14_per_cm2": {"Sr": 1.81, "Ta": 5.44}, "method": "Learned potentials made this structure. NEP89 quenched the two films, and PET-MAD relaxed them, and then, with every mass set to 25 u, melted the middle of the stack at 5000 K, held it at 3200 K for 4.5 ps, cooled it to 1400 K in 9 ps and then to 100 K, and relaxed it. r²SCAN at 500 eV (PAW, Γ point, dipole correction) then relaxed it for up to 12 steps, towards 0.12 eV/Å. Atoms tagged 0 stayed where the potentials put them, and those tagged 2 moved as one body. The undoped stacks' and crystalline oxides' values were calculated beforehand in the DFT code, with the same PAW files. A threshold shift is the vacuum step of a blank, which is the same stack with a layer of HfO₂, less this stack's.", "check_against_measurements": "This method missed its check: for six elements, differences between mean shifts were 0.32 V off, where 0.25 was allowed and predicting no change gives 0.44. That supports a large change's direction, and not its size. The other quantities are unchecked. Measured with Sr alone, in other stacks: the most negative of five caps of unknown dose (Kirsch et al., Applied Physics Letters, 2008), whose shifts were 0.25 to 0.6 V in size (Sivasubramani et al., VLSI Symposium 2007).", "limits": "There is no silicon channel, gate metal or fixed charge, and the layer was put at the interface by hand. The potentials have no explicit long-range electrostatics. PET-MAD's energies favour large dipoles more than r²SCAN's do, so it probably exaggerates differences between layers. The slab's free faces can set its gap. The melt's height is fixed by an assumed volume for each oxide, which the added thickness mostly repeats.", "note": "This is one small glass. Its step scatters from glass to glass by 0.6 to 1.2 V, depending on the layer, so only the mean of many is a prediction. A state's shares are as the DFT code divides it among the atoms, and another division would give other shares.", "zero_of_the_shifts": "The blank only adds HfO₂ to HfO₂, which should shift nothing, yet its vacuum step lies 0.26 ± 0.05 V from that of the stack with no layer, for an unknown cause. So the zero of these shifts is unsure by about that much, and those from the blank were mostly more negative than the measured ones.", "threshold_shift_of_all_cells_V": {"mean": -0.465, "standard_error": 0.065, "cells": 127, "mean_from_the_stack_with_no_layer": -0.205}, "r2SCAN": {"vacuum_step_hafnia_less_silica_eV": -0.421, "slab_gap_eV": 3.987, "highest_filled_state_shares": {"O": 0.95, "Si": 0.0, "Hf": 0.05, "Ta": 0.0, "Sr": 0.0}, "lowest_empty_state_shares": {"O": 0.38, "Si": 0.02, "Hf": 0.05, "Ta": 0.54, "Sr": 0.01}, "threshold_shift_V": -1.007, "largest_force_left_eV_per_angstrom": 0.102, "dopants": {"Sr": {"effective_coordination_number": 5.32, "oxygen_bond_angstrom": 2.508, "share_of_its_oxygens_on_Si": 0.08, "share_of_its_oxygens_on_Hf": 0.33}, "Ta": {"effective_coordination_number": 4.98, "oxygen_bond_angstrom": 1.939, "share_of_its_oxygens_on_Si": 0.08, "share_of_its_oxygens_on_Hf": 0.56}}, "Si_O_Si_bridges": 47, "oxygens_on_one_Si": 2, "O_O_bonds": 0}, "structure_from_the_learned_potentials": {"cell_angstrom": [10.5, 10.5, 30.0], "elements": "O Si Si Si O O O Si O O O Si Si O Si O Si Si Si O Si O O Si O O O Si Si O O O O O Si O O Si O O Si O O O O Si O O Si O O O O Si O Si O O O Si Si O O Si O O O O O O O O O O O O O O O Hf O O O Hf O O O Hf O O Hf O Hf O O O O Hf O O O Hf O O Hf O O Hf Hf Hf O O O Hf O Hf O O O O O Hf Hf Hf Hf O O O Hf Hf O O Hf O O O Hf Hf Hf O Hf O O O O O Ta O O O O O Ta O Ta O O O Ta Ta Ta O Sr O O O O Sr O", "tags": "0011110000011011100100011010011000111010011111001101010011111000110111101221211111121212122121112112222112212112212122121212211112221222112122211111111111111111111111111", "positions_angstrom": [[3.377, 3.662, 6.07], [4.443, 4.417, 7.054], [7.154, 6.572, 9.229], [3.502, 1.354, 13.672], [7.596, 7.007, 12.392], [1.538, 6.569, 12.209], [4.053, 10.207, 8.518], [3.452, 9.07, 7.516], [10.32, 10.194, 5.883], [0.429, 7.787, 7.167], [9.6, 4.135, 7.381], [3.574, 9.1, 12.26], [4.666, 0.078, 9.956], [0.727, 4.237, 5.426], [4.82, 3.88, 12.644], [3.615, 1.186, 10.488], [0.887, 7.946, 11.521], [1.226, 7.245, 8.515], [0.24, 4.218, 8.5], [3.537, 4.896, 12.997], [5.361, 7.169, 6.998], [0.87, 9.965, 8.338], [9.397, 2.346, 5.393], [8.354, 8.149, 11.49], [0.865, 1.184, 10.227], [4.699, 8.564, 6.611], [8.16, 1.958, 10.94], [9.644, 3.925, 5.794], [10.428, 0.563, 9.013], [1.965, 9.11, 11.9], [9.015, 10.486, 9.557], [4.219, 6.012, 6.931], [7.773, 5.666, 8.026], [6.551, 6.678, 6.006], [2.19, 1.812, 10.971], [4.846, 3.626, 11.053], [10.044, 3.683, 9.875], [0.819, 9.331, 6.838], [4.712, 2.442, 13.346], [2.749, 7.837, 8.353], [1.814, 3.294, 6.273], [8.22, 7.588, 9.942], [2.274, 1.694, 12.612], [3.863, 10.269, 13.359], [6.113, 4.831, 12.989], [3.144, 6.192, 12.065], [6.019, 4.172, 6.661], [0.948, 5.666, 8.611], [7.765, 0.428, 10.52], [6.247, 0.499, 9.896], [9.992, 1.498, 7.76], [9.89, 8.186, 12.054], [1.41, 1.772, 5.862], [3.664, 4.183, 10.093], [2.364, 9.515, 6.387], [7.235, 5.285, 6.516], [3.9, 7.527, 12.607], [2.308, 3.379, 10.513], [0.727, 7.795, 9.942], [9.214, 3.2, 11.209], [7.177, 5.499, 11.924], [4.112, 3.984, 8.578], [5.928, 7.349, 8.526], [10.37, 1.303, 6.178], [6.54, 5.666, 10.43], [10.145, 2.737, 12.437], [1.483, 3.366, 7.871], [7.751, 9.668, 11.591], [4.528, 9.333, 10.978], [8.433, 4.516, 11.754], [3.427, 5.754, 10.527], [8.346, 4.826, 5.4], [1.65, 1.427, 20.919], [3.372, 5.312, 22.79], [10.37, 0.062, 22.787], [8.618, 1.475, 21.02], [6.87, 7.84, 22.6], [10.183, 9.447, 18.965], [5.354, 9.378, 17.185], [3.309, 8.171, 20.484], [6.576, 7.067, 15.462], [10.395, 4.129, 18.856], [3.574, 6.723, 15.314], [10.372, 3.838, 24.176], [1.547, 6.72, 20.972], [8.62, 2.545, 24.547], [8.636, 3.97, 20.622], [1.621, 1.175, 23.069], [6.745, 4.466, 18.977], [5.12, 7.797, 24.555], [3.372, 3.837, 24.172], [6.939, 9.696, 18.986], [5.123, 1.174, 23.07], [8.553, 6.684, 20.959], [3.254, 6.692, 19.128], [0.25, 8.358, 15.162], [3.37, 2.586, 22.586], [8.665, 0.26, 19.417], [5.092, 1.351, 20.447], [1.625, 4.985, 24.606], [3.371, 0.059, 22.784], [8.621, 6.43, 23.087], [1.62, 2.544, 24.54], [5.005, 3.88, 20.734], [1.56, 5.541, 19.155], [8.621, 10.241, 24.603], [10.372, 5.314, 22.794], [6.936, 8.154, 20.522], [10.37, 9.094, 24.182], [1.432, 0.14, 19.046], [10.343, 6.675, 19.068], [5.121, 2.544, 24.542], [10.364, 2.59, 22.588], [8.638, 5.443, 19.165], [5.122, 4.984, 24.605], [10.317, 8.079, 20.509], [10.362, 7.841, 22.601], [8.618, 7.798, 24.562], [5.016, 1.517, 17.533], [6.87, 2.588, 22.587], [7.458, 7.194, 18.733], [8.62, 1.178, 23.072], [6.869, 2.878, 20.402], [5.123, 6.426, 23.083], [6.872, 3.837, 24.175], [1.573, 9.222, 20.591], [5.118, 9.162, 20.493], [10.424, 4.216, 14.856], [6.945, 8.263, 17.071], [3.371, 9.093, 24.179], [6.873, 5.313, 22.792], [1.622, 10.24, 24.6], [10.422, 2.844, 20.503], [5.12, 10.24, 24.601], [1.618, 7.798, 24.554], [8.623, 4.986, 24.607], [4.953, 5.391, 19.339], [3.324, 2.716, 20.364], [6.871, 9.092, 24.181], [5.284, 6.438, 17.585], [1.621, 6.427, 23.084], [6.872, 0.06, 22.787], [3.369, 7.838, 22.598], [8.588, 9.276, 20.889], [10.144, 0.589, 14.432], [1.12, 10.398, 17.017], [5.078, 10.482, 18.768], [3.286, 1.618, 15.249], [7.385, 1.775, 18.813], [10.326, 1.474, 19.055], [8.482, 9.507, 16.616], [8.718, 4.91, 17.131], [10.235, 9.89, 15.899], [7.874, 2.577, 14.265], [3.452, 2.635, 16.941], [1.705, 3.998, 20.549], [1.667, 3.015, 16.756], [3.351, 9.675, 18.904], [9.635, 2.451, 14.316], [5.072, 5.95, 15.839], [10.405, 4.029, 16.809], [3.511, 4.084, 18.583], [1.291, 6.321, 14.838], [4.746, 4.013, 16.103], [5.26, 6.666, 20.887], [2.826, 1.684, 18.635], [1.166, 5.505, 17.093], [7.077, 2.85, 16.672], [9.542, 2.335, 16.359]]}, "structure_after_r2SCAN": {"cell_angstrom": [10.5, 10.5, 30.0], "elements": "O Si Si Si O O O Si O O O Si Si O Si O Si Si Si O Si O O Si O O O Si Si O O O O O Si O O Si O O Si O O O O Si O O Si O O O O Si O Si O O O Si Si O O Si O O O O O O O O O O O O O O O Hf O O O Hf O O O Hf O O Hf O Hf O O O O Hf O O O Hf O O Hf O O Hf Hf Hf O O O Hf O Hf O O O O O Hf Hf Hf Hf O O O Hf Hf O O Hf O O O Hf Hf Hf O Hf O O O O O Ta O O O O O Ta O Ta O O O Ta Ta Ta O Sr O O O O Sr O", "tags": "0011110000011011100100011010011000111010011111001101010011111000110111101221211111121212122121112112222112212112212122121212211112221222112122211111111111111111111111111", "positions_angstrom": [[3.377, 3.662, 6.07], [4.443, 4.417, 7.054], [7.151, 6.57, 9.231], [3.361, 1.372, 13.596], [7.594, 7.005, 12.392], [1.502, 6.582, 12.253], [4.053, 10.207, 8.518], [3.452, 9.07, 7.516], [10.32, 10.194, 5.883], [0.429, 7.787, 7.167], [9.6, 4.135, 7.381], [3.542, 9.12, 12.257], [4.654, 0.095, 9.948], [0.727, 4.237, 5.426], [4.826, 3.875, 12.654], [3.622, 1.24, 10.428], [0.877, 7.944, 11.518], [1.226, 7.245, 8.515], [0.24, 4.218, 8.5], [3.607, 4.946, 13.065], [5.361, 7.169, 6.998], [0.87, 9.965, 8.338], [9.397, 2.346, 5.393], [8.335, 8.162, 11.491], [0.866, 1.209, 10.177], [4.699, 8.564, 6.611], [8.063, 2.005, 10.804], [9.644, 3.925, 5.794], [10.428, 0.563, 9.013], [1.94, 9.121, 11.874], [9.023, 10.484, 9.564], [4.219, 6.012, 6.931], [7.773, 5.666, 8.026], [6.551, 6.678, 6.006], [2.185, 1.85, 10.885], [4.804, 3.629, 11.064], [10.036, 3.681, 9.859], [0.819, 9.331, 6.838], [4.601, 2.457, 13.383], [2.749, 7.837, 8.353], [1.814, 3.294, 6.273], [8.204, 7.598, 9.942], [2.194, 1.704, 12.502], [3.811, 10.31, 13.33], [6.158, 4.767, 12.956], [3.116, 6.218, 12.145], [6.019, 4.172, 6.661], [0.948, 5.666, 8.611], [7.742, 0.436, 10.48], [6.232, 0.476, 9.849], [9.992, 1.498, 7.76], [9.875, 8.186, 12.042], [1.41, 1.772, 5.862], [3.65, 4.224, 10.098], [2.364, 9.515, 6.387], [7.235, 5.285, 6.516], [3.886, 7.564, 12.623], [2.281, 3.422, 10.462], [0.716, 7.782, 9.941], [9.161, 3.186, 11.155], [7.187, 5.491, 11.916], [4.112, 3.984, 8.578], [5.928, 7.349, 8.526], [10.37, 1.303, 6.178], [6.542, 5.658, 10.425], [10.017, 2.568, 12.359], [1.483, 3.366, 7.871], [7.732, 9.684, 11.568], [4.496, 9.366, 10.979], [8.477, 4.549, 11.728], [3.398, 5.773, 10.594], [8.346, 4.826, 5.4], [0.964, 1.117, 20.693], [2.677, 4.994, 22.576], [9.676, -0.256, 22.573], [7.928, 1.172, 20.788], [6.176, 7.522, 22.386], [9.512, 9.15, 18.709], [4.565, 9.292, 17.015], [2.566, 7.84, 20.291], [5.816, 7.032, 15.332], [9.743, 3.833, 18.712], [2.802, 6.627, 15.189], [9.677, 3.52, 23.962], [0.83, 6.412, 20.772], [7.925, 2.227, 24.333], [7.959, 3.706, 20.407], [0.926, 0.857, 22.856], [6.066, 4.238, 18.749], [4.426, 7.479, 24.341], [2.677, 3.519, 23.959], [6.131, 9.494, 18.85], [4.428, 0.856, 22.856], [7.847, 6.405, 20.728], [2.553, 6.337, 18.968], [-0.776, 8.134, 15.313], [2.675, 2.268, 22.372], [7.944, -0.029, 19.123], [4.467, 1.068, 20.328], [0.93, 4.667, 24.393], [2.676, -0.259, 22.57], [7.926, 6.112, 22.873], [0.926, 2.226, 24.326], [4.342, 3.615, 20.553], [0.864, 5.222, 19.028], [7.927, 9.923, 24.39], [9.677, 4.996, 22.58], [6.22, 7.901, 20.31], [9.676, 8.776, 23.968], [0.742, -0.174, 18.89], [9.666, 6.376, 18.84], [4.427, 2.226, 24.328], [9.669, 2.272, 22.375], [7.956, 5.161, 18.914], [4.427, 4.666, 24.391], [9.584, 7.781, 20.286], [9.668, 7.523, 22.387], [7.924, 7.48, 24.348], [4.488, 1.402, 17.38], [6.175, 2.27, 22.373], [6.826, 7.014, 18.49], [7.926, 0.86, 22.858], [6.217, 2.604, 20.191], [4.429, 6.108, 22.869], [6.178, 3.519, 23.961], [0.834, 8.918, 20.438], [4.335, 8.897, 20.287], [9.967, 3.878, 14.769], [6.204, 8.222, 16.951], [2.677, 8.775, 23.965], [6.179, 4.995, 22.578], [0.928, 9.922, 24.387], [9.71, 2.521, 20.31], [4.426, 9.922, 24.388], [0.924, 7.48, 24.34], [7.928, 4.668, 24.394], [4.285, 5.119, 19.146], [2.675, 2.427, 20.231], [6.177, 8.774, 23.967], [4.554, 6.372, 17.468], [0.927, 6.109, 22.87], [6.178, -0.258, 22.573], [2.674, 7.52, 22.384], [7.894, 8.999, 20.628], [9.585, 0.235, 14.201], [0.526, 10.19, 16.833], [4.174, 10.243, 18.643], [2.888, 1.598, 15.1], [6.816, 1.602, 18.582], [9.654, 1.182, 18.836], [7.696, 9.634, 16.673], [8.154, 4.474, 16.928], [9.498, 9.809, 15.88], [7.486, 2.35, 13.925], [2.967, 2.452, 16.864], [1.035, 3.668, 20.394], [1.083, 2.538, 16.837], [2.549, 9.221, 18.68], [9.224, 2.134, 14.117], [4.332, 5.893, 15.721], [9.907, 3.602, 16.705], [2.847, 3.755, 18.463], [0.471, 6.218, 14.807], [4.119, 3.945, 16.049], [4.586, 6.394, 20.67], [2.461, 1.175, 18.548], [0.592, 5.124, 16.941], [6.536, 2.569, 16.396], [9.034, 1.888, 16.13]]}, "run_times": ["melt and quench of 2 cells with the learned potential PET-MAD, 64 runs (169 atoms): 2,132 to 3,980 s each on 4 vCPUs (AMD EPYC, Intel Xeon).", "r²SCAN relaxation, 128 runs (169 atoms): 130 to 752 s each on 16 vCPUs (AMD EPYC, Intel Xeon).", "HSE06 single point, 4 runs (169 atoms): 419 to 652 s each on 16 vCPUs (AMD EPYC)."]}